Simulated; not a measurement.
{"formula": "Au2Sn3", "space_group": "C2/m", "property": "orbital make-up of the electronic states", "method": {"name": "r²SCAN, with Löwdin's projections of the states", "program": "our DFT code", "known_error": "In our tests on 61 crystals, our DFT code and VASP agreed within 0.05 eV on a centre and 1 point on a share nine times in ten, but another choice of orbitals often changes a share by 10 to 60% of itself, and typically moves a centre by 0.1 eV, or by 0.3 for an early metal's d and 0.7 for a metal's p."}, "notes": ["Our DFT code projects the states on free atoms' orbitals, made orthogonal by Löwdin's method, and our own script averages over energy, so counts and shares are approximate.", "A shell's centre is the mean energy of the middle 80% of its filled states, over all its element's atoms, and its marks are the means around their 10% and 90% points. Its count includes its share of the bonds, so a formally empty shell has one too.", "Energies are from the Fermi level, and states are counted down to −12 eV, or −17 for Sn 5s and Sn 5p. A shell may have gaps between its marks, so its centre is a mean and needn't be a level. Weight in a distant band can pull a mark far out, and the centre too.", "Densities of states are of both spins, and are converged to about 5%, except beside narrow peaks and in dips. Those at the Fermi level are averaged over about 0.1 eV, so beside a steep edge they take in its tail.", "The rest of the states lies in shells that aren't named, such as most elements' outer s, or in no orbital, as between the atoms. Most metals' empty p shells aren't projected on, so their neighbours' counts and shares take in part of that weight.", "These states are calculated without spin–orbit coupling, which would split Au 5d and Sn 5p."], "caution": "The crystal's structure or ground state is in some doubt; see the notes after the results.", "structure": {"cell": {"a": 17.551, "b": 4.312, "c": 10.043, "beta": 97.19}, "sites": [["Au", "4i", 0.1367, 0, 0.4684], ["Au", "4i", 0.1896, 0, 0.1492], ["Au", "4i", 0.4664, 0, 0.1742], ["Sn", "2a", 0, 0, 0], ["Sn", "4i", 0.0293, 0, 0.6525], ["Sn", "4i", 0.2912, 0, 0.3918], ["Sn", "4i", 0.3252, 0, 0.0283], ["Sn", "4i", 0.3816, 0, 0.7222]], "relaxed_in": "r²SCAN", "starting_structure": "a calculated one from the Alexandria database"}, "values": {"filled_shells": {"Au 5d": {"electrons_per_atom": 9.6, "centre_eV": -5.23, "lower_mark_eV": -6.4, "upper_mark_eV": -3.9}, "Sn 5s": {"electrons_per_atom": 1.7, "centre_eV": -6.97, "lower_mark_eV": -9.8, "upper_mark_eV": -1.8}, "Sn 5p": {"electrons_per_atom": 2.5, "centre_eV": -3.34, "lower_mark_eV": -7.4, "upper_mark_eV": -0.6}}, "states_at_the_fermi_level_per_eV_per_atom": 0.37, "mean_states_per_eV_per_atom_in_ranges_from_the_fermi_level": {"−1.5 to 0 eV": 0.43, "−0.3 to 0 eV": 0.39, "0 to 0.3 eV": 0.37, "0 to 1.5 eV": 0.4}, "shares_at_the_fermi_level_percent": {"Sn 5p": 67, "Sn 5s": 14, "Au 5d": 10, "the rest": 9}, "states_at_the_fermi_level_per_eV_per_atom_of_its_element": {"Au 5d": 0.089, "Sn 5s": 0.087, "Sn 5p": 0.42}}, "ground_state": {"method": "r²SCAN", "program": "our DFT code", "energy_above_hull_meV_per_atom": 60, "magnetic_order": "none"}, "notes_on_the_results": {"notes": ["Within 1.5 eV of the Fermi level the density of states, per eV and atom and averaged over about 0.1 eV, is highest (0.49) at −1.15 eV. Within 1.5 eV of the Fermi level it is lowest (0.36) at +0.15 eV.", "The remaining notes are on the crystal's structure and ground state.", "Started from a learned potential's guess instead, DFT relaxes the crystal into another form, with space group C2/m and 24.80 Å³ per atom, which is 7 meV per atom lower.", "The crystal lies 60 meV per atom above another structure of this formula, one from our own calculations in space group Pnma."]}, "run_times": {"this_property": ["Our DFT code, r²SCAN single point with density of states (15 atoms, 324 k-points, 1,792-point k-mesh for the density of states): 4.8 min on 16 vCPUs (Intel Xeon)."]}}